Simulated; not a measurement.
{"formula": "La7HgBr12", "space_group": "R-3", "property": "effective masses", "method": {"name": "r²SCAN+rVV10 without spin–orbit coupling or phonons, as the bare bands' conductivity masses, averaged over each edge's carriers at 300 K", "program": "The DFT code and BoltzTraP2 26.3.1", "known_error": "We have no test on magnets, whose masses depend strongly on the functional."}, "notes": ["A carrier's mass is the harmonic mean over directions.", "The distance to the next band is the least at one k-point, among the states within 0.1 eV of the edge.", "The moments are held in their order, which a real crystal may have lost at 300 K. Another order, even of nearly the same energy, can halve or double a heavy mass.", "The remaining notes are on the crystal's structure and ground state.", "r²SCAN+rVV10 can choose the wrong magnetic order, or give one to a crystal that really has none."], "caution": "The crystal's structure or ground state is in some doubt; see the notes after the results.", "structure": {"cell": {"a": 16.117, "c": 9.032}, "sites": [["La", "3a", 0, 0, 0], ["La", "18f", 0.0479, 0.1725, 0.2994], ["Hg", "3b", 0, 0, 0.5], ["Br", "18f", 0.0408, 0.5987, 0.1579], ["Br", "18f", 0.0548, 0.1974, 0.8587]], "relaxed_in": "r²SCAN+rVV10", "starting_structure": "a calculated one from the Alexandria database"}, "values": {"electron_mass_mₑ": 0.42, "electron_masses_by_direction_mₑ": {"in the ab plane": 29, "along c": 0.14}, "electron_density_of_states_mass_mₑ": 2.8, "effective_density_of_conduction_states_at_300_K_per_cm3": 1.2e+20, "distance_to_the_next_conduction_band_of_its_spin_eV": 0.26, "hole_mass_mₑ": 0.45, "hole_masses_by_direction_mₑ": {"in the ab plane": 36, "along c": 0.15}, "hole_density_of_states_mass_mₑ": 2.9, "effective_density_of_valence_states_at_300_K_per_cm3": 1.2e+20, "distance_to_the_next_valence_band_of_its_spin_eV": 0.09}, "ground_state": {"method": "r²SCAN+rVV10", "program": "dft", "energy_above_hull_meV_per_atom": 45, "magnetic_order": "antiferromagnetic", "kind_of_order_is_decided_in_this_method": false}, "notes_on_the_results": {"notes": ["The magnetic cell is twice as large as the crystal's primitive cell. That folds the bands, so the next band can be the same one, brought from another wavevector.", "The remaining notes are on the crystal's structure and ground state.", "The ground state's band edges weren't searched for again with spin–orbit coupling, so its gap with that may be too wide.", "In r²SCAN+rVV10, a gap as narrow as this crystal's is often half the real one, or less."]}, "run_times": {"this_property": ["r²SCAN+rVV10 single point with band energies, 7 runs (40 atoms, 81 k-points, spin-polarised): from 57 s (bands at 2 k-points) to 11 min (bands at 265 k-points) on 16 vCPUs (Intel Xeon), summing to 47 min.", "BoltzTraP2, band interpolation and Boltzmann transport (40 atoms, 22 bands, 606 irreducible k-points): 9 s on 4 vCPUs (Intel Xeon).", "Together these used 13 vCPU-hours."]}}